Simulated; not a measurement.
{"formula": "KTi(SO4)2·H2O", "space_group": "P2_1/m", "property": "refractive index and optical absorption", "method": {"name": "r²SCAN+U by independent particles, moved to HSE06's gap, without excitons, local fields, phonons or spin–orbit coupling", "program": "dft", "known_error": "We have no test on magnets, and in our tests on 54 other crystals with direct gaps over 1.2 eV, it missed the refractive index measured below the gap by 3% on average."}, "notes": ["In a magnet one shift for all transitions is crude, and those within an ion's own shell, which colour many such crystals, are missing.", "The onsets share the error of HSE06's gap. In our tests on seven magnetic oxides of Ti or V, HSE06's gap was 0.9 to 2.2 eV wider than the measured one.", "Coordinates of k are in the reciprocal axes of the conventional cell.", "The remaining notes are on the crystal's structure and ground state.", "r²SCAN+U can choose the wrong magnetic order, or give one to a crystal that really has none.", "A U can give moments to a compound with one d electron that really has none, as it does the metal SrVO₃, and VO₂, whose ions really pair."], "caution": "Some of these results are doubtful; see the notes after them.", "structure": {"cell": {"a": 7.642, "b": 5.292, "c": 9.101, "beta": 101.56}, "sites": [["K", "2e", 0.0722, 0.25, 0.2183], ["Ti", "2e", 0.586, 0.25, 0.2342], ["H", "2e", 0.4775, 0.25, 0.5027], ["H", "2e", 0.6931, 0.25, 0.5363], ["S", "2e", 0.165, 0.25, 0.644], ["S", "2e", 0.6653, 0.25, 0.8854], ["O", "2e", 0.2496, 0.25, 0.514], ["O", "2e", 0.5625, 0.25, 0.0064], ["O", "2e", 0.5854, 0.25, 0.4593], ["O", "2e", 0.8567, 0.25, 0.9383], ["O", "2e", 0.9715, 0.25, 0.6079], ["O", "4f", 0.2267, 0.023, 0.7416], ["O", "4f", 0.3887, 0.523, 0.2116]], "relaxed_in": "r²SCAN+U (U = 1.4 eV on Ti)", "starting_structure": "a measured one from the Crystallography Open Database"}, "values": {"refractive_index_at_long_wavelengths": 1.64, "electronic_permittivity": 2.68, "refractive_index_at_589_nm": 1.65, "refractive_index_at_589_nm_by_polarisation": {"at 3° from c": 1.63, "along b": 1.66, "nearly perpendicular to the bc plane": 1.67}, "birefringence_at_long_wavelengths": 0.039, "birefringence_at_589_nm": 0.041, "abbe_number": 48, "onset_of_direct_absorption_at_1_per_μm_eV": 5.21, "onset_above_band_gap_eV": 2.03, "onset_of_direct_absorption_at_10_per_μm_eV": 5.56, "direct_absorption_at_589_nm_per_μm": 0, "efficiency_of_an_ideal_solar_cell_0.5_μm_thick_by_direct_absorption_percent": 0.5}, "ground_state": {"method": "r²SCAN+U", "program": "dft", "energy_above_hull_meV_per_atom": 4, "magnetic_order": "ferromagnetic", "kind_of_order_is_decided_in_this_method": false}, "notes_on_the_results": {"notes": ["Every transition is moved up by 1.15 eV, which makes the least direct gap 3.26 eV, as in HSE06. The band gap in HSE06 is 3.18 eV, and without phonons nothing is absorbed between the two.", "The transition across r²SCAN+U's least direct gap, at the zone-boundary point k = (0, 0, 0.5), is forbidden or nearly so: its Kane energy 2|p|²/m is under 0.01 eV. The first transition at that point whose mean Kane energy is 1 eV or more lies 2.33 eV higher.", "Direct absorption that is under 1 per μm, but can still matter in a thick piece, begins at the least direct gap of 3.26 eV.", "Some polarisation reaches 1 per μm at 3.32 eV, but from 3.49 to 5.18 eV none does, and only at 5.38 eV do they all. The first polarisation lies nearly perpendicular to the ab plane and the last at 27° from c, 44° apart. In between, the strongest absorption falls back to 0.00 per μm, at 3.86 eV.", "Up to 10 eV, the mean ε₂, smoothed, has peaks of 1.1 at 5.8 eV, 1.3 at 6.3 eV, 0.90 at 6.9 eV and 1.1 at 7.9 eV.", "Sunlight (AM1.5G) offers 1.1 mA/cm² above the band gap of 3.18 eV, of which a film 500 nm thick on a mirror, with no reflection at its front, absorbs 0.2 by direct transitions. With only the radiative loss of a perfect absorber with that gap, a film's efficiency would be 0.5%.", "A weaker band lies below the main absorption, and the onset at 1 per μm may be either's.", "The remaining notes are on the crystal's structure and ground state.", "The magnetic order is undecided, since the lowest states are too close to rank with confidence.", "The gap depends on the order: in r²SCAN+U and on the same k-points, another state, with opposed spins and no net moment, has a gap that is 0.18 eV wider."]}, "run_times": {"this_property": ["HSE06 single point with band energies (30 atoms, 24 k-points, bands at 7 k-points, spin-polarised): 78 s on 16 vCPUs (AMD EPYC).", "r²SCAN+U single point with independent-particle optics, 2 runs (30 atoms, 120 k-points, spin-polarised): 82 s (1 k-point for the optics, 51 empty bands) and 25 min (92 empty bands) on 16 vCPUs (AMD EPYC).", "Together these used 7.4 vCPU-hours."]}}